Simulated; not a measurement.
{"series": "The resistivity of foreign atoms on the Al site 4e of Os2Al3", "what_changes": "the foreign element", "about": "These values are gathered from the members' own records, and the series may have further members that aren't given here. A pair of members is compared in the methods that have both. The methods disagree on it if two put it in opposite orders, each by more than any stated margin, and it's otherwise too close to tell if one is within that margin. Signs are counted likewise. A percentage is null where the mean size is within the margin. Agreement between methods doesn't show that they're right.", "quantities": [{"quantity": "the added resistivity in the dilute limit, in µΩ·cm per at.%, as a mean over directions", "methods_and_checks": ["The cold residual resistivity of a lone relaxed defect, by plane-wave PAW DFT, with no spin–orbit coupling. This method passed its lab check on elemental metals. The main method differed from the measured residual resistivities of 67 solutes and vacancies, in 12 elemental metals, by 30% on average, where our limit for passing is 35%. The 6 vacancies were off by a factor of 1.6 on average (5 too high), and the 12 solutes in cobalt by a factor of 1.6 on average (11 too low). The worst was a magnetic solute, too low by a factor of 4.9 in r²SCAN, but within a quarter in three other functionals. The main method differed from 6 less certain values, among them Ru's only two, by a factor of 2.3 on average. We found no measurement for Rh, Ir or a compound."], "members": [{"member": "N bound to a vacancy on the Al site 4e", "note": "Spin–orbit coupling, which these values lack, raises the small cell's by 53%. Another form lies within 0.04 eV, and may be the real one.", "r²SCAN": 32.7, "PBEsol": 30.5, "RPBE": 32.0, "LAK": 36.4}, {"member": "O bound to a vacancy on the Al site 4e", "note": "Spin–orbit coupling, which these values lack, raises the small cell's by 21%. In r²SCAN it's only metastable, since the same atoms are 0.81 eV lower as a pair: O at a vacancy of Os, near Os on the Al site 4e.", "r²SCAN": 77.4, "PBEsol": 73.5, "RPBE": 76.1, "LAK": 82.2}, {"member": "Cl", "note": "Spin–orbit coupling, which these values lack, raises the small cell's by 27%.", "r²SCAN": 35.6, "PBEsol": 30.1, "RPBE": 30.7, "LAK": 38.5}], "agreement": {"margin": 0.1, "all methods": {"on_each_member's_sign": {"agree": 3, "disagree": 0}, "on_each_pair's_order": {"agree": 2, "disagree": 1}}, "PBEsol against r²SCAN": {"on_each_member's_sign": {"agree": 3, "disagree": 0}, "on_each_pair's_order": {"agree": 2, "disagree": 1}, "mean_difference": -3.87, "mean_absolute_difference_as_percent_of_the_mean_size": 8.0, "mean_absolute_difference_in_changes_between_members_as_percent_of_their_mean_size": 7.4}, "RPBE against r²SCAN": {"on_each_member's_sign": {"agree": 3, "disagree": 0}, "on_each_pair's_order": {"agree": 2, "disagree": 1}, "mean_difference": -2.3, "mean_absolute_difference_as_percent_of_the_mean_size": 4.7, "mean_absolute_difference_in_changes_between_members_as_percent_of_their_mean_size": 9.4}, "LAK against r²SCAN": {"on_each_member's_sign": {"agree": 3, "disagree": 0}, "on_each_pair's_order": {"agree": 3, "disagree": 0}, "mean_difference": 3.8, "mean_absolute_difference_as_percent_of_the_mean_size": 7.8, "mean_absolute_difference_in_changes_between_members_as_percent_of_their_mean_size": 4.3}}}]}